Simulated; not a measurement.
{"formula": "Mg2AlSi2", "space_group": "P4/mbm", "property": "relaxed structure and formation energy", "method": {"name": "r²SCAN", "program": "dft", "known_error": "On alloys and other crystals with few anions or none in our tests, it missed measured formation enthalpies by 0.05 eV per atom and volumes by 1.5% on average. Its competing phases and elements may have used any of our builds. Put on one zero, their energies agreed within 0.13 meV per atom in nine of ten, but about one magnetic run in fifty ended in another state."}, "notes": ["A learned potential took the relaxation's first steps, and DFT finished it. No distortion of lower symmetry was looked for, except any that an order of spins or orbitals brings, so the crystal may be unstable against one.", "The hull is built from a list of measured and predicted phases of these elements, in the same method. Most of those were relaxed by a learned potential and then loosely by DFT, which in a few left the potential's cell as it was.", "The states at the Fermi level are averaged over about 0.1 eV.", "The formation energy is relative to hcp Mg, fcc Al and diamond Si.", "Our list of phases has no other structure of this formula, so none was compared."], "structure": {"cell": {"a": 6.514, "c": 4.202}, "sites": [["Mg", "4g", 0.1789, 0.6789, 0], ["Al", "2b", 0, 0, 0.5], ["Si", "4h", 0.373, 0.873, 0.5]], "relaxed_in": "r²SCAN", "before_relaxation": {"source": "a calculated one from the Alexandria database", "space_group": "P4/mbm", "cell": {"a": 6.565, "c": 4.205}, "sites": [["Mg", "4g", 0.1773, 0.6773, 0], ["Al", "2b", 0, 0, 0.5], ["Si", "4h", 0.3727, 0.8727, 0.5]]}}, "values": {"formation_energy_eV_per_atom": 0.002, "energy_above_hull_meV_per_atom": 124, "cohesive_energy_eV_per_atom": 3.27, "band_gap_eV": 0.0, "states_at_fermi_level_per_eV_per_atom": 0.29, "unenhanced_sommerfeld_coefficient_mJ_per_K2_per_mol_of_atoms": 0.68, "density_g_per_cm3": 2.45, "volume_Å3_per_atom": 17.83, "magnetic_order": "none", "dimensions_of_bonding": 3, "is_polar": false, "nearest_neighbours_Å": {"Si–Si": 2.34, "Al–Si": 2.57, "Mg–Si": 2.76}, "neighbours": {"Mg": "6 Si (2 at 2.76 and 4 at 2.92 Å), 4 Al at 3.19 Å and 5 Mg (1 at 3.30 and 4 at 3.39 Å)", "Al": "4 Si at 2.57 Å and 8 Mg at 3.19 Å", "Si": "1 Si at 2.34 Å, 2 Al at 2.57 Å and 6 Mg (2 at 2.76 and 4 at 2.92 Å)"}, "lowest_mixture_of_other_formulas": [{"formula": "Mg2Si", "space_group": "Fm-3m", "share_of_atoms": 0.6, "formation_energy_eV_per_atom": -0.204, "structure_is_from": "the Materials Project"}, {"formula": "Al", "share_of_atoms": 0.2}, {"formula": "Si", "share_of_atoms": 0.2}], "energy_above_that_mixture_meV_per_atom": 124}, "notes_on_the_results": {"notes": ["No moments survive from a start with parallel spins."]}, "run_times": {"relaxation_and_ground_state": ["The learned potential PET-MAD, first guess at the structure, which DFT may not use (10 atoms): 15 s on 4 vCPUs (AMD EPYC).", "r²SCAN single point, 4 runs (10 atoms): from 5 s (180 k-points, light settings) to 10 s (504 k-points) on 4 vCPUs (AMD EPYC), summing to 34 s.", "r²SCAN relaxation (10 atoms, 192 k-points, 7 steps): 12 s on 4 vCPUs (AMD EPYC).", "r²SCAN single point with band energies (10 atoms, 250 k-points, bands at 138 k-points): 5 s on 16 vCPUs (AMD EPYC).", "Together these used 5.4 vCPU-minutes."]}}